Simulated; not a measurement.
{"formula": "Nb2Rh2GaBi", "space_group": "I-42d", "property": "band gap", "method": {"name": "HSE06, without phonons or spin–orbit coupling, but for the values that name the coupling", "program": "dft", "known_error": "In our tests on 13 compounds of Ru, Rh or Os without moments, to which it gave under 2.3 eV, HSE06's gap was always wider than the measured one, by 0.35 eV on average."}, "notes": ["The change that spin–orbit coupling makes to the gap is from HSE06 made self-consistent with it."], "structure": {"cell": {"a": 6.135, "c": 12.218}, "sites": [["Nb", "8c", 0, 0, 0.2425], ["Rh", "8d", 0.2362, 0.25, 0.125], ["Ga", "4a", 0, 0, 0], ["Bi", "4b", 0, 0, 0.5]], "relaxed_in": "r²SCAN", "starting_structure": "a calculated one from the Open Quantum Materials Database"}, "values": {"band_gap_eV": 1.06, "gap_type": "direct", "valence_top_at": "Γ", "conduction_bottom_at": "Γ", "least_direct_gap_eV": 1.06, "band_gap_with_spin_orbit_eV": 1.02, "least_direct_gap_with_spin_orbit_eV": 1.02}, "ground_state": {"method": "r²SCAN", "program": "dft", "energy_above_hull_meV_per_atom": 49, "band_gap_eV": 0.67, "band_gap_with_spin_orbit_eV": 0.64, "magnetic_order": "none"}, "notes_on_the_results": {"notes": ["The coupling changes the ground state's gap by at most a third, and on average narrows its direct gaps by under a third of the least one, so the bands are taken not to be inverted by it."]}, "run_times": {"this_property": ["HSE06 single point with band energies (12 atoms, 75 k-points, bands at 7 k-points): 47 s on 16 vCPUs (AMD EPYC).", "HSE06+SOC single point (12 atoms, 75 k-points): 4.2 min on 16 vCPUs (AMD EPYC).", "Together these used 79 vCPU-minutes."]}}